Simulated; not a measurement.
{"film": "amorphous In–Ga oxide (In:Ga = 1:5)", "defect": "one added H", "method": "Plane-wave PAW DFT in VASP 6.6.1, with the potentials In_d, Ga_d_GW, Zn, O and H, at 450 eV, in a periodic amorphous cell of about 72 metal atoms, made self-consistent at the one k-point (¼, ¼, ¼). Each run begins with a rough one in PBEsol, which in a charged cell gives a BRMIX warning, as it starts from neutral atoms. Every run is a single point at a structure that r²SCAN relaxed in our DFT code, in a cell that a learned potential had quenched. A defect's structure is a minimum from a search about one site. It needn't be the lowest there, nor its charge the stable one. The cell has one defect for about 100 O, and a uniform background cancels any charge. Its O are matched to the perfect film's by the least movement, which also names any vacant site, and a distance from the defect is from the nearest of that site and its H. r²SCAN and LAK are meta-GGAs, and HSE06 is a screened hybrid. A quadrupole coupling, as NMR sees it, is C_Q = eQV_zz/h, where V_zz is the largest principal value in size of the electric field gradient at the nucleus, with the atoms at rest and no spin. η is that tensor's asymmetry, from 0 to 1, and near 1 the sign of C_Q means little. Q is 2.85783 for ²H, −25.58 for ¹⁷O, 772 for ¹¹⁵In, 107 for ⁷¹Ga and 122 for ⁶⁷Zn, in mb (Pyykkö, Mol. Phys. 116, 1328, 2018), the last good to 8%. The cores are frozen, so their polarisation is left out. The atoms described are any H, any hydroxyl's O, the nearest metal to any H on metal and, where electrons are trapped, the nearby metal or pair of metals whose spheres gain most s electrons in r²SCAN. Beside an H, those must also match the metals that hold the electrons in our DFT code. If that leaves no O or no metal, the most changed one is added, which is that within 4 Å whose 1s level the defect moves most, up or down. In, Ga and Zn count as bonded to O within 2.65, 2.35 and 2.5 Å, and to H within 2.45, 2.2 and 2.25, and H to O within 1.3.", "film's_making": "The film is modelled by 8 cubic, periodic and stoichiometric cells of 180 atoms, with no surface and no hydrogen of their own. A learned potential cooled each from a melt, at 10 K/ps from 1,900 to 700 K, at no pressure. r²SCAN relaxed the cells to zero pressure, though a cube keeps a shear stress of about 1 GPa, and aged them: it put a vacancy (neutral, and +2) or a proton at each O, or a hydride beside each metal atom, relaxed, undid that and relaxed again, and kept any form that was over 0.04 eV lower with no O–O or metal–metal bond. A wider search can still find lower ones. A sputtered or ALD film isn't made so, and its structure may differ.", "known_errors": "Against PySCF's r²SCAN with all electrons in 11 small molecules, the gradients at In, Ga and Zn were on average 10 to 12% too small with the usual potentials, and 2 to 4% with semicore ones, which free the next s and p shells. With either they were about 4% too small at O, and 3% too large at H. In four cells of amorphous InGaZnO₄, semicore potentials raised In's by 10%, Ga's by 9% and Zn's by 4%. No value here is corrected for that. In five defects' cells with the usual potentials, a cutoff of 600 eV or four k-points moved an element's in r²SCAN by under 1% on average. No larger cell was tried, and no second code has repeated a film.", "lab_check": "Against seven measured couplings of Zn, Ga and O in crystalline oxides and hydroxides, r²SCAN's median miss was 20%, which misses our bar of 15%, LAK's 20% and HSE06's 18%. r²SCAN's were 20 to 26% too small at three Ga, 43% at the one Zn, and up to 17% too large at three O. With semicore potentials, which we tried afterwards, its median miss was 18%. We found none at In or H, or in a film.", "series": "Quadrupole couplings: added H atoms in amorphous In–Ga oxide (In:Ga = 1:5)", "cell": {"name": "cell 4, site 140", "atoms_with_no_defect": "In12 Ga60 O108", "side_Å": 13.06, "film's_density_g/cm³": 5.5}, "charge": "+1", "hydrogen_is": "a hydroxyl", "atoms_within_4_Å_of_the_defect_or_described_below,_by_their_numbers_in_this_cell,_xyz_in_Å": "H 180: 0.00 0.00 0.00; O 139: 0.19 -0.60 0.76; O 130: -0.80 0.82 -1.33; Ga 37: -1.24 -0.60 2.09; Ga 48: -2.46 0.33 -0.84; O 81: -2.42 0.40 1.00; In 2: 2.22 -1.26 0.91; O 74: 1.29 -2.84 -0.29; Ga 39: -0.55 2.49 -1.92; O 146: -0.33 0.68 3.19; O 91: -2.51 -1.37 -1.67; O 177: 2.50 0.52 2.12; O 140: -1.29 -2.50 1.77; Ga 66: -0.31 -3.31 0.45; O 149: 3.57 0.01 -0.23; O 85: 0.16 3.69 -0.70; Ga 51: 1.12 0.55 -3.64; O 79: -0.21 -0.65 -3.80; O 118: 2.73 0.18 -2.73; O 143: -2.53 2.97 -0.14; O 114: 0.83 2.26 -3.07; Ga 16: 1.47 0.93 3.54", "about_this_form": ["The film doesn't go back once this defect is undone, so its changes include a lasting rearrangement."], "nuclei": [{"nucleus": "²H of atom 180", "is": "a hydroxyl's H", "neighbours_(and_how_many_O_each_metal_has)": "nearest O at 0.989 and 1.76 Å; its O has Ga at 1.96 Å (5 O), In at 2.13 Å (6 O)", "C_Q_MHz": {"r²SCAN": 0.22, "LAK": 0.219, "HSE06": 0.22}, "η": {"r²SCAN": 0.12, "LAK": 0.12, "HSE06": 0.12}}, {"nucleus": "¹⁷O of atom 139", "is": "a hydroxyl's O", "neighbours_(and_how_many_O_each_metal_has)": "Ga at 1.96 Å (5 O), In at 2.13 Å (6 O); H at 0.989 Å", "from_the_defect_Å": 0.99, "in_the_perfect_film": "Ga at 1.83 Å (5 O), Ga at 1.92 Å (5 O), In at 2.16 Å (6 O)", "moved_from_there_Å": 1.38, "in_the_perfect_film_in_r²SCAN": {"C_Q_MHz": 3.52, "η": 0.98}, "C_Q_MHz": {"r²SCAN": 6.95, "LAK": 6.71, "HSE06": 7.09}, "η": {"r²SCAN": 0.63, "LAK": 0.73, "HSE06": 0.6}}, {"nucleus": "⁷¹Ga of atom 66", "is": "the most changed metal within 4 Å", "neighbours": "O at 1.82, 1.82, 1.87 and 1.87 Å; nearest metal Ga at 2.88 Å", "from_the_defect_Å": 3.35, "in_the_perfect_film": "O at 1.90, 1.92, 1.92, 1.93 and 1.93 Å; nearest metal Ga at 2.90 Å", "moved_from_there_Å": 0.29, "in_the_perfect_film_in_r²SCAN": {"C_Q_MHz": 20.1, "η": 0.42}, "C_Q_MHz": {"r²SCAN": -20.4, "LAK": -20.4, "HSE06": -21.4}, "η": {"r²SCAN": 0.73, "LAK": 0.72, "HSE06": 0.72}}], "other_atoms_within_4_Å": {"columns": "the atom (and its neighbours), its distance from the defect in Å, C_Q in MHz in the perfect film in r²SCAN, the same here in r²SCAN, LAK and HSE06, and η here in r²SCAN", "rows": ["O 130 (Ga2) 1.76 5.10 4.75 4.48 4.90 0.60", "Ga 37 (5 O) 2.50 -16.2 13.1 13.0 13.4 0.64", "Ga 48 (4 O) 2.62 19.0 17.3 17.3 17.7 0.34", "O 81 (Ga3) 2.64 6.67 6.98 6.65 7.13 0.16", "In 2 (6 O) 2.71 -120 135 131 142 0.47", "O 74 (InGa2) 3.13 5.31 6.49 6.03 6.72 0.32", "Ga 39 (4 O) 3.19 -16.3 -13.2 -13.2 -13.8 0.46", "O 146 (Ga3) 3.28 5.40 6.13 5.78 6.28 0.12", "O 91 (Ga3) 3.31 6.21 6.58 6.17 6.79 0.27", "O 177 (InGa2) 3.32 4.81 4.71 4.36 4.93 0.57", "O 140 (Ga3, was Ga4) 3.33 -3.31 3.55 3.26 3.79 0.45", "O 149 (InGa2) 3.57 3.62 3.53 3.44 3.57 0.47", "O 85 (Ga3) 3.76 5.26 5.16 4.71 5.40 0.59", "Ga 51 (4 O) 3.84 16.9 -14.3 -14.4 -15.2 0.66", "O 79 (Ga2) 3.86 -6.38 -7.47 -7.03 -7.73 0.12", "O 118 (Ga3) 3.87 6.67 6.41 6.04 6.59 0.12", "O 143 (Ga3) 3.90 3.96 3.76 3.54 3.90 0.53", "O 114 (InGa2) 3.91 4.45 4.58 4.17 4.83 0.37", "Ga 16 (4 O) 3.94 25.0 25.5 25.5 26.1 0.24"]}, "run_times": ["r²SCAN ground state, with core levels and field gradients, in VASP, 2 runs (180 to 181 atoms): 488 to 686 s each on 16 vCPUs (AMD EPYC, Intel Xeon).", "LAK ground state, with core levels and field gradients, in VASP (181 atoms): 1,722 s on 16 vCPUs (AMD EPYC).", "HSE06 ground state, with core levels and field gradients, in VASP (181 atoms): 4,199 s on 16 vCPUs (AMD EPYC)."]}